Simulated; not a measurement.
{"formula": "BaBiO2(NO3)", "space_group": "Cm", "property": "Pockels effect", "method": {"name": "r²SCAN perturbation theory for χ⁽²⁾, the Raman tensors, the Born charges and the vibrations at Γ, in a clamped cell at 0 K and at low optical frequency", "program": "The DFT code, with our own scripts for combining those by Veithen, Gonze and Ghosez's formula", "known_error": "The error of these figures isn't known, since our tests against measurement counted no such run."}, "notes": ["Where a cation has a lone pair, as Pb, Bi and Sn can, r²SCAN can greatly overstate the polar distortion, as it did in PbTiO₃ and Sn₂P₂S₆.", "The values leave out spin–orbit coupling."], "values": {"largest_r_pm_per_V": null, "largest_n3r_pm_per_V": null, "largest_n3r_over_the_permittivity_along_the_field_pm_per_V": null}, "structure": {"cell": {"a": 5.741, "b": 15.434, "c": 6.007, "beta": 90.62}, "sites": [["Ba", "4b", 0, 0.1521, 0], ["Bi", "4b", -0.0065, 0.3138, 0.4985], ["N", "2a", 0.4594, 0, 0.0297], ["N", "2a", 0.9763, 0, 0.5332], ["O", "2a", 0.0717, 0, 0.7238], ["O", "2a", 0.2788, 0, 0.1454], ["O", "4b", 0.0472, 0.4293, 0.972], ["O", "4b", 0.2421, 0.2496, 0.7216], ["O", "4b", 0.2443, 0.2515, 0.2758], ["O", "4b", 0.4291, 0.4295, 0.4418]], "relaxed_in": "r²SCAN", "starting_structure": "a calculated one from the Alexandria database"}, "ground_state": {"method": "r²SCAN", "program": "dft", "energy_above_hull_meV_per_atom": 0, "magnetic_order": "none"}, "notes_on_the_results": {"notes": ["This run failed a check, so its figures are only in these notes, as calculated, and aren't given as values. A polar vibration, at 15 cm⁻¹, is too near zero to tell whether the crystal would distort, since for such a vibration a real frequency under 32 cm⁻¹ can't be told from an imaginary one. That vibration's kinetic energy is 91% O. The polar vibrations' springs are so weak, above all that of the one at 15 cm⁻¹, that an error of 0.06 eV/Å² in the force constants could change the result by more than a quarter.", "The electrons' response keeps r²SCAN's own gap, which is about 2.5 eV on its k-mesh, though a mesh can miss the band edges. The cell is clamped, as above its acoustic resonances, so the part that a piezoelectric strain adds is left out.", "r in pm/V, with its electrons' and its ions' parts in brackets, and x, y and z along a, b and c: r₆₂ = −6.38 (+0.82, −7.19), r₄₂ = +5.87 (+1.06, +4.81), r₂₁ = −1.91 (+0.90, −2.81), r₃₃ = −1.67 (+0.25, −1.92), r₁₃ = +0.58 (+0.11, +0.46), r₅₃ = +0.52 (−0.22, +0.74), and the other independent entries are smaller.", "The largest coefficient for any polarisation of the light and direction of the field is 8.71 pm/V, for light polarised at θ = 61° from z and φ = 126° from x, and a field at θ = 88° from z and φ = −84° from x. The clamped permittivity along that field is 16.1.", "Of that coefficient, taken as positive, the electrons give +0.05 pm/V and the ions +8.67. The ions' largest parts come from the vibrations at 15 cm⁻¹ (+9.95 pm/V, with its kinetic energy 91% on O) and 34 cm⁻¹ (−1.95 pm/V, with 90% on O). With the force constants stiffer by an assumed error of 0.06 eV/Å², the largest r would be about 1.49 pm/V. With them as much softer, it could change far more.", "The electrons' refractive index n at low frequency is 1.797 for light polarised at θ = 1° from z and φ = 0° from x; 1.812 along b; 1.907 along a (x lies along a, and z is normal to a and b). A field E changes the refractive index n by −n³rE/2.", "The product n³r reaches 53.9 pm/V, for about the same light and field as r.", "The ratio of n³r to the clamped permittivity along the field reaches 3.34 pm/V, for about the same light and field as r.", "The remaining notes are on the crystal's structure and ground state.", "Without spin–orbit coupling, a wide gap in r²SCAN of an oxide of Bi is typically within about 10% of the measured edge of absorption."]}, "run_times": {"this_property": ["r²SCAN DFPT Raman tensors and χ⁽²⁾ with their ground state (16 atoms, 4×4×4 k-mesh, 5×5×5 k-mesh for the density and further k-points of its own for the field's response): 59 s on 16 vCPUs (AMD EPYC).", "r²SCAN DFPT Γ-point phonons, permittivity and Born charges with their ground state (16 atoms, 60 k-points, further k-points of its own for the field's response): 48 s on 16 vCPUs (AMD EPYC).", "Together these used 29 vCPU-minutes."]}}